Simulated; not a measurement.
{"formula": "La3Pd7Si4", "space_group": "C2/m", "property": "optical response and colour of a metal", "method": {"name": "r²SCAN", "program": "dft", "known_error": "In our tests on 21 metals, its reflectance near 633 nm missed the measured one by 4 percentage points in the median, but by 19 to 28 in copper, TiN and AuAl₂, and in an earlier test by 38 in VN."}, "notes": ["The spectrum is that of independent particles, without local fields or spin–orbit coupling. The free electrons' damping isn't calculated, but taken as 0.1 eV. The transitions between bands are smeared by 0.1 eV, and their lifetimes, which would smooth peaks and dips, are left out.", "A reflectance is a flat surface's at normal incidence, and the colour is that of its mirror reflection in daylight. They and ε are means over polarisations. The film is free-standing and has that mean ε, and the sunlight is AM1.5G. The sphere is far smaller than the wavelength, and a value for a range is a mean over photon energy.", "r²SCAN misplaces the f levels of La, so the transitions from or to them are unreliable.", "The lowest plasmon is taken as the first energy at which ε₁ rises through zero with an ε₂ under 2, or under 5 if that zero is sharp. The strongest peak of energy loss can lie far higher. Over 8 eV ε₁ often grazes zero, so the plasmon can be many eV wide, and another zero could have counted. Its energy hasn't been tested against measurement."], "values": {"unscreened_plasma_energy_of_free_electrons_eV": 2.7, "least_unscreened_plasma_energy_over_polarisations_eV": 2.31, "polarisation_of_plasmon_and_onset": "in the direction in which the crystal conducts best", "lowest_plasmon_eV": 14.06, "interband_onset_eV": null, "reflectance_percent": {"450 nm": 49, "550 nm": 50, "633 nm": 47, "650 nm": 47}, "permittivity_at_633_nm": {"ε1": 3.8, "ε2": 17}, "interband_ε2": {"0.5 eV": 69, "0.75 eV": 44, "1 eV": 30, "1.25 eV": 24, "1.5 eV": 21, "2 eV": 17, "3 eV": 12, "5 eV": 7.2}, "colour_CIELAB": {"L*": 76, "a*": -2, "b*": 1, "C*": 2}, "sunlight_absorbed_by_an_opaque_piece_percent": 46, "daylight_through_a_10_nm_film_percent": 26, "width_of_hyperbolic_range_eV": 0.0, "absorption_of_a_small_sphere_in_water_um2_per_um3": {"400 to 700 nm": 16, "700 to 1350 nm": 6.2}, "mean_interband_ε2_from_800_to_2500_nm": 35}, "structure": {"cell": {"a": 16.108, "b": 4.124, "c": 9.743, "beta": 126.61}, "sites": [["La", "2a", 0, 0, 0], ["La", "4i", 0.3257, 0, 0.3279], ["Pd", "2c", 0, 0, 0.5], ["Pd", "4i", 0.1722, 0, 0.4217], ["Pd", "4i", 0.3046, 0, 0.9657], ["Pd", "4i", 0.4935, 0, 0.7307], ["Si", "4i", 0.1094, 0, 0.8278], ["Si", "4i", 0.3349, 0, 0.7191]], "relaxed_in": "r²SCAN", "starting_structure": "a calculated one from the Alexandria database"}, "ground_state": {"method": "r²SCAN", "program": "dft", "energy_above_hull_meV_per_atom": 66, "magnetic_order": "none"}, "notes_on_the_results": {"notes": ["The free electrons' plasma energy is 2.70 eV (3.2 along b, 2.5 at 26° from a and 2.3 at 63° from c). The plasmon is given for light polarised in the direction in which the crystal conducts best. That polarisation's ε₁ first rises through zero at 1.32 eV, but with an ε₂ of 22 that is too damped to count as a plasmon. The lowest zero that is sharp, or has little loss, is the plasmon at 14.06 eV.", "For light polarised in the direction in which the crystal conducts best, the ε₂ of the transitions between bands is already over 1 at 0.3 eV, the lowest energy that is looked at, so no onset is given. A clear window, in which it stays under 1 just above the plasmon, is looked for only where the plasmon lies under 5 eV.", "At 633 nm, depending on the polarisation, the reflectance runs from 44 to 53%, a contrast of 9 points.", "The absorption of a small sphere of it in water has no strong, clear peak between 0.5 and 5 eV, but rises to 63 μm² per μm³ by 5 eV. The sphere's plasmon needs ε₁ near −3.5 and a small ε₂.", "From 2.12 eV to 5.04 eV, ε₁ is negative for one polarisation and positive for another, and that is the widest of several such stretches. But to count as hyperbolic it has to be larger in size than ε₂ in both, and no such range is 0.05 eV wide. Within that stretch it comes nearest at 2.40 eV, where ε is −3.5 + 17i along b and 3.4 + 16i at 12° from c."]}, "run_times": {"this_property": ["r²SCAN single point with independent-particle optics (14 atoms, 288 k-points, 236 bands, k·p interpolation between the k-points): 92 s on 16 vCPUs (AMD EPYC)."]}}